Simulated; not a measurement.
{"material": "amorphous Ga₀.₇Zr₀.₃O₁.₄₁N₀.₁₆ on GaN", "family": "amorphous insulators on GaN and silicon carbide", "design": {"channel": "GaN", "host": "Ga", "guest": "Zr", "share": 0.3, "nitrogen": 0.1}, "what": "one cell of amorphous Ga₀.₇Zr₀.₃O₁.₄₁N₀.₁₆", "formula": "Ga31Zr13N7O62", "method": "Quenched from the melt with the learned potential PET-MAD, which also gave the vibrations, and relaxed with its cell in r²SCAN (our DFT code). The gap with vibrations is from one snapshot, so its difference from the gap at rest is noisy. A gap is at Γ. It passes over one filled level for every 20 anions, and up to as many empty ones that are spread over fewer than ten atoms. The optical permittivity is from r²SCAN in VASP.", "check_against_measurements": {"summary": "Barriers for holes were compared with 18 photoemission values from three groups, mostly of simple oxides on GaN. A change of insulator within one group's values was 0.63 eV off, against 1.03 eV for predicting no change, but among the metal oxides alone it was hardly better than predicting no change. Barriers for electrons failed the same check (1.6 eV off, no better than no change), and oxynitrides, the interface's own dipole and the other properties are unchecked.", "properties": {"barrier for holes": {"bar": "missed, with an error in a change of 0.63 eV, where 0.5 was allowed and predicting no change gives 1.03", "least_change_taken_as_resolved": "0.65 eV"}}, "failed": {"barrier for electrons": "an error in a change of 1.63 eV, against a bar of 0.50 and 1.60 for predicting no change"}}, "known_limit": "Against 12 measured cases on GaN and SiC, ten of this method's conduction edges were within about 0.8 eV, as often high as low. MgO's was about 3 eV too low, and that of an oxide of Al and Ti 1.5 eV too high. So a change in the barrier for electrons between insulators was no better than predicting none.", "caveats": ["By our own rule, a cell is partly crystallised if its cations' strongest Bragg peak is over half a perfect crystal's. Glassy ones have 0.15 to 0.4 of it, and some lie between.", "The hybrid's gaps of these glasses can miss those of real films by about 2 eV either way. Silica's is 9.9 eV against a measured 8.9 (Afanas'ev and Stesmans, 2000), and MgO's barriers on GaN are 2.3 eV for holes and 0.1 for electrons, against a measured 1.2 and 2.8 (Supardan and colleagues, 2019)."], "quench_ps": 14.4, "partly_crystallised": false, "density_g_cm3": 5.027, "optical_permittivity_zz": 3.944, "gap_ev": {"r2scan": 3.17, "hse06": 4.229, "dielectric_dependent_pbe0": 5.002, "dielectric_dependent_pbe0_with_vibrations": 4.79}, "cations": {"Ga": {"anions_around": 4.161, "median_bond_angstrom": 1.884}, "Zr": {"anions_around": 6.231, "median_bond_angstrom": 2.146}}, "largest_force_left_ev_angstrom": 0.028, "structure_from_learned_potential": {"lattice_angstrom": [[11.366, 0.0, 0.0], [0.0, 11.366, 0.0], [0.0, 0.0, 11.366]], "sites_fractional": [["Zr", 0.7572, 0.9991, 0.2406], ["Ga", 0.6745, 0.3361, 0.0756], ["Ga", 0.8525, 0.891, 0.5883], ["O", 0.5556, 0.6977, 0.6211], ["O", 0.7445, 0.8137, 0.487], ["O", 0.5882, 0.988, 0.3091], ["Zr", 0.8285, 0.6146, 0.7368], ["Zr", 0.6291, 0.5216, 0.577], ["O", 0.8765, 0.5051, 0.3484], ["Ga", 0.7795, 0.1163, 0.9949], ["O", 0.0246, 0.2946, 0.3142], ["O", 0.8194, 0.0511, 0.6014], ["Zr", 0.1876, 0.1967, 0.3108], ["Ga", 0.1414, 0.3803, 0.8292], ["Ga", 0.9572, 0.3896, 0.4282], ["O", 0.6611, 0.5366, 0.7524], ["O", 0.4988, 0.3455, 0.8295], ["O", 0.8548, 0.1269, 0.1377], ["O", 0.3521, 0.1162, 0.4157], ["O", 0.0838, 0.4914, 0.4691], ["O", 0.2085, 0.4486, 0.6925], ["O", 0.2951, 0.0594, 0.7177], ["Zr", 0.5072, 0.5013, 0.9091], ["N", 0.1701, 0.8338, 0.8267], ["O", 0.8581, 0.0334, 0.8806], ["O", 0.3864, 0.4588, 0.0419], ["N", 0.5602, 0.9885, 0.5703], ["O", 0.0399, 0.0681, 0.6764], ["Ga", 0.2177, 0.1612, 0.0269], ["Ga", 0.8942, 0.7752, 0.0857], ["O", 0.2171, 0.813, 0.3272], ["O", 0.2679, 0.3471, 0.3883], ["O", 0.69, 0.2656, 0.6738], ["Zr", 0.8013, 0.6767, 0.3774], ["Ga", 0.5278, 0.8381, 0.2601], ["O", 0.0128, 0.6245, 0.7031], ["O", 0.5679, 0.2038, 0.4315], ["Ga", 0.4234, 0.3374, 0.16], ["Ga", 0.7881, 0.8842, 0.8538], ["Zr", 0.2252, 0.5446, 0.0597], ["Ga", 0.1253, 0.8993, 0.9725], ["Ga", 0.0062, 0.1106, 0.8222], ["Zr", 0.4227, 0.3067, 0.4706], ["O", 0.508, 0.6726, 0.1894], ["O", 0.9476, 0.3815, 0.078], ["O", 0.4263, 0.867, 0.769], ["O", 0.153, 0.1749, 0.5044], ["Ga", 0.1196, 0.5624, 0.6079], ["O", 0.9809, 0.9152, 0.4873], ["O", 0.7604, 0.7994, 0.9934], ["Ga", 0.5422, 0.9852, 0.7336], ["Ga", 0.5048, 0.0524, 0.4306], ["N", 0.7514, 0.273, 0.9398], ["N", 0.5446, 0.1103, 0.843], ["O", 0.9585, 0.7305, 0.3535], ["Ga", 0.583, 0.8299, 0.5298], ["Ga", 0.4741, 0.5758, 0.3154], ["O", 0.4678, 0.7949, 0.4113], ["Ga", 0.6496, 0.4018, 0.3278], ["Ga", 0.5113, 0.0916, 0.0146], ["N", 0.4858, 0.4089, 0.2964], ["Ga", 0.9601, 0.2431, 0.1712], ["O", 0.8102, 0.088, 0.3747], ["O", 0.244, 0.2734, 0.896], ["O", 0.9058, 0.8945, 0.1953], ["O", 0.5344, 0.2515, 0.0748], ["O", 0.3835, 0.2425, 0.6274], ["O", 0.2701, 0.9016, 0.5553], ["O", 0.2604, 0.7074, 0.0714], ["Zr", 0.9891, 0.0982, 0.5099], ["O", 0.9987, 0.7864, 0.9672], ["Ga", 0.3058, 0.7645, 0.4574], ["Ga", 0.2825, 0.8306, 0.1705], ["N", 0.8745, 0.8041, 0.7361], ["O", 0.1273, 0.5042, 0.9258], ["O", 0.6377, 0.4973, 0.0358], ["O", 0.8291, 0.6317, 0.1494], ["O", 0.6258, 0.584, 0.3906], ["Ga", 0.2741, 0.8929, 0.7222], ["O", 0.3255, 0.6075, 0.3733], ["Ga", 0.5233, 0.7388, 0.7811], ["Ga", 0.8909, 0.3685, 0.9206], ["O", 0.7991, 0.5913, 0.562], ["Ga", 0.6374, 0.2476, 0.8177], ["N", 0.7537, 0.3558, 0.2147], ["Ga", 0.2688, 0.0753, 0.5569], ["O", 0.6457, 0.8659, 0.7819], ["O", 0.4116, 0.5982, 0.7916], ["O", 0.4217, 0.9039, 0.1605], ["O", 0.6562, 0.0355, 0.0704], ["Ga", 0.2069, 0.4962, 0.3567], ["O", 0.5581, 0.683, 0.9324], ["O", 0.1061, 0.0625, 0.9397], ["Ga", 0.0305, 0.7685, 0.7907], ["O", 0.872, 0.5156, 0.8681], ["O", 0.8999, 0.2681, 0.5179], ["O", 0.1472, 0.9127, 0.1331], ["O", 0.684, 0.3794, 0.4828], ["Zr", 0.6511, 0.6768, 0.0824], ["O", 0.2542, 0.6579, 0.5861], ["O", 0.1069, 0.1858, 0.1412], ["Ga", 0.8658, 0.4753, 0.1863], ["O", 0.0039, 0.2829, 0.8361], ["O", 0.3548, 0.0902, 0.9719], ["Ga", 0.3457, 0.5409, 0.6593], ["O", 0.1537, 0.4976, 0.2084], ["O", 0.311, 0.2256, 0.1743], ["O", 0.0755, 0.0544, 0.3402], ["Zr", 0.7295, 0.1907, 0.5263], ["O", 0.6927, 0.797, 0.2378], ["Zr", 0.3774, 0.1961, 0.801], ["Zr", 0.0489, 0.8816, 0.3141], ["O", 0.451, 0.467, 0.5608]]}, "structure_after_r2scan": {"lattice_angstrom": [[11.711, -0.448, 0.124], [-0.448, 11.236, 0.22], [0.124, 0.22, 11.161]], "sites_fractional": [["Zr", 0.7676, 0.9966, 0.239], ["Ga", 0.666, 0.3268, 0.0754], ["Ga", 0.8608, 0.8772, 0.5835], ["O", 0.5449, 0.7137, 0.6204], ["O", 0.7481, 0.8167, 0.4787], ["O", 0.6014, 0.9919, 0.3094], ["Zr", 0.8236, 0.6065, 0.7279], ["Zr", 0.6045, 0.5471, 0.5727], ["O", 0.8718, 0.4993, 0.3524], ["Ga", 0.7721, 0.1145, 0.9914], ["O", 0.0198, 0.2915, 0.3183], ["O", 0.8246, 0.0311, 0.6088], ["Zr", 0.1843, 0.2181, 0.3051], ["Ga", 0.1442, 0.3751, 0.8414], ["Ga", 0.9569, 0.3901, 0.4276], ["O", 0.6517, 0.5464, 0.7537], ["O", 0.5075, 0.3377, 0.8307], ["O", 0.8612, 0.1281, 0.1273], ["O", 0.3712, 0.1239, 0.4236], ["O", 0.0883, 0.4922, 0.4647], ["O", 0.1955, 0.4506, 0.695], ["O", 0.2911, 0.055, 0.7182], ["Zr", 0.518, 0.4977, 0.9], ["N", 0.1655, 0.8244, 0.8247], ["O", 0.8525, 0.0351, 0.8793], ["O", 0.3923, 0.4533, 0.0355], ["N", 0.5796, 0.0028, 0.5669], ["O", 0.0349, 0.0901, 0.676], ["Ga", 0.21, 0.152, 0.0276], ["Ga", 0.889, 0.779, 0.0883], ["O", 0.2241, 0.8234, 0.3239], ["O", 0.279, 0.3494, 0.4039], ["O", 0.6932, 0.2385, 0.6725], ["Zr", 0.8002, 0.6718, 0.3747], ["Ga", 0.5347, 0.8467, 0.2499], ["O", 0.0055, 0.6281, 0.6878], ["O", 0.5888, 0.2044, 0.4153], ["Ga", 0.4229, 0.3318, 0.1547], ["Ga", 0.7853, 0.8834, 0.8447], ["Zr", 0.2463, 0.546, 0.0585], ["Ga", 0.1249, 0.8957, 0.9671], ["Ga", 0.9995, 0.113, 0.8269], ["Zr", 0.4361, 0.3127, 0.4789], ["O", 0.5035, 0.6856, 0.1865], ["O", 0.9396, 0.3938, 0.0836], ["O", 0.4246, 0.8669, 0.7676], ["O", 0.1618, 0.1635, 0.4949], ["Ga", 0.1159, 0.5641, 0.6073], ["O", 0.991, 0.9196, 0.4899], ["O", 0.764, 0.7963, 0.9908], ["Ga", 0.5457, 0.9894, 0.7347], ["Ga", 0.5082, 0.0534, 0.4231], ["N", 0.7461, 0.2727, 0.9394], ["N", 0.5353, 0.1, 0.8552], ["O", 0.9576, 0.7342, 0.3613], ["Ga", 0.5935, 0.8435, 0.5203], ["Ga", 0.4792, 0.5729, 0.3136], ["O", 0.4674, 0.8249, 0.409], ["Ga", 0.6337, 0.3542, 0.3316], ["Ga", 0.4975, 0.0645, 0.0334], ["N", 0.4882, 0.4083, 0.2871], ["Ga", 0.9643, 0.2491, 0.1672], ["O", 0.8244, 0.0807, 0.3775], ["O", 0.2463, 0.2691, 0.8922], ["O", 0.9138, 0.8965, 0.1956], ["O", 0.5269, 0.2349, 0.0835], ["O", 0.4003, 0.2405, 0.6362], ["O", 0.2762, 0.9018, 0.5526], ["O", 0.2718, 0.7148, 0.0774], ["Zr", 0.9913, 0.105, 0.5056], ["O", 0.9977, 0.7772, 0.9729], ["Ga", 0.3118, 0.7714, 0.4525], ["Ga", 0.2895, 0.8468, 0.1641], ["N", 0.8721, 0.7954, 0.739], ["O", 0.1402, 0.5015, 0.9343], ["O", 0.6353, 0.4935, 0.0366], ["O", 0.8154, 0.6324, 0.1645], ["O", 0.6149, 0.618, 0.3954], ["Ga", 0.277, 0.8855, 0.7214], ["O", 0.3372, 0.6158, 0.3718], ["Ga", 0.5178, 0.7443, 0.7846], ["Ga", 0.8897, 0.3679, 0.9255], ["O", 0.7857, 0.5895, 0.5527], ["Ga", 0.6338, 0.2413, 0.8194], ["N", 0.7433, 0.3406, 0.217], ["Ga", 0.272, 0.0729, 0.5536], ["O", 0.6437, 0.872, 0.7812], ["O", 0.4082, 0.5942, 0.7986], ["O", 0.4357, 0.9255, 0.146], ["O", 0.6556, 0.0287, 0.0754], ["Ga", 0.2228, 0.4947, 0.3656], ["O", 0.5581, 0.6837, 0.9346], ["O", 0.0968, 0.0571, 0.9393], ["Ga", 0.0236, 0.7594, 0.7947], ["O", 0.8686, 0.5125, 0.8631], ["O", 0.8944, 0.2641, 0.5219], ["O", 0.1582, 0.9198, 0.1263], ["O", 0.6148, 0.3958, 0.4913], ["Zr", 0.6484, 0.6761, 0.0836], ["O", 0.2527, 0.6629, 0.5861], ["O", 0.109, 0.2173, 0.1279], ["Ga", 0.8485, 0.4713, 0.1909], ["O", 0.0017, 0.2831, 0.8522], ["O", 0.3417, 0.0816, 0.9793], ["Ga", 0.3337, 0.5467, 0.6656], ["O", 0.1883, 0.4712, 0.2108], ["O", 0.3084, 0.214, 0.1784], ["O", 0.078, 0.0618, 0.3241], ["Zr", 0.7306, 0.1533, 0.5335], ["O", 0.6927, 0.8072, 0.2259], ["Zr", 0.3775, 0.1858, 0.8113], ["Zr", 0.0569, 0.8864, 0.3115], ["O", 0.4326, 0.4803, 0.566]]}, "run_times": ["r²SCAN and HSE06 on the channel's crystal in our DFT code (4 atoms): 11 s on 16 vCPUs (Intel Xeon).", "melt, quench and vibrations of the glass with PET-MAD, 6 runs (113 atoms): 1,336 to 2,490 s each on 4 vCPUs (AMD EPYC, Intel Xeon).", "r²SCAN relaxation of the glass in our DFT code, 6 runs (113 atoms): 384 to 1,225 s each on 16 vCPUs (Intel Xeon).", "levels of the glass in our DFT code, once with HSE06 and twice with dielectric-dependent PBE0, 6 runs (113 atoms): 429 to 1,126 s each on 16 vCPUs (Intel Xeon).", "melt and quench of the insulator on the channel with PET-MAD, 10 runs (295 atoms): 810 to 1,778 s each on 16 vCPUs (AMD EPYC, Intel Xeon).", "r²SCAN relaxation of the stack in our DFT code, 10 runs (385 atoms): 361 to 1,089 s each on 16 vCPUs (Intel Xeon)."]}